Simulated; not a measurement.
{"formula": "Ta6V3Fe3C2", "space_group": "Imm2", "property": "orbital make-up of the electronic states", "method": {"name": "r²SCAN, with Löwdin's projections of the states", "program": "our DFT code", "known_error": "In our tests on 61 crystals, our DFT code and VASP agreed within 0.05 eV on a centre and 1 point on a share nine times in ten, but another choice of orbitals often changes a share by 10 to 60% of itself, and typically moves a centre by 0.1 eV, or by 0.3 for an early metal's d and 0.7 for a metal's p."}, "notes": ["Our DFT code projects the states on free atoms' orbitals, made orthogonal by Löwdin's method, and our own script averages over energy, so counts and shares are approximate.", "A shell's centre is the mean energy of the middle 80% of its filled states, over all its element's atoms, and its marks are the means around their 10% and 90% points. Its count includes its share of the bonds, so a formally empty shell has one too.", "Energies are from the Fermi level, and states are counted down to −12 eV, or −17 for Ta 5d, V 3d and C 2p. A shell may have gaps between its marks, so its centre is a mean and needn't be a level. Weight in a distant band can pull a mark far out, and the centre too.", "Densities of states are of both spins, and are converged to about 5%, except beside narrow peaks and in dips. Those at the Fermi level are averaged over about 0.1 eV, so beside a steep edge they take in its tail.", "The rest of the states lies in shells that aren't named, such as most elements' outer s, or in no orbital, as between the atoms. Most metals' empty p shells aren't projected on, so their neighbours' counts and shares take in part of that weight.", "These states are calculated without spin–orbit coupling, which would split Ta 5d.", "The remaining notes are on the crystal's structure and ground state.", "r²SCAN puts the magnetic metals Cr, Fe and Co too low in energy beside many of their compounds, so one that has been made can seem unstable, most of all where that element is among its competing phases.", "r²SCAN can give a metal moments that are too large, or that the real one lacks, and can choose the wrong order."], "caution": "The crystal's structure or ground state is in some doubt; see the notes after the results.", "structure": {"cell": {"a": 8.143, "b": 8.179, "c": 11.547}, "sites": [["Ta", "2a", 0, 0, 0], ["Ta", "2a", 0, 0, 0.3758], ["Ta", "2b", 0, 0.5, 0.1295], ["Ta", "2b", 0, 0.5, 0.7463], ["Ta", "8e", 0.1881, 0.1883, 0.1904], ["Ta", "8e", 0.1893, 0.3095, 0.9397], ["V", "4c", 0.1581, 0, 0.6108], ["V", "4d", 0, 0.1567, 0.7705], ["V", "4d", 0, 0.3428, 0.3655], ["Fe", "4c", 0.2544, 0, 0.8167], ["Fe", "4c", 0.3375, 0, 0.0235], ["Fe", "4d", 0, 0.252, 0.5649], ["C", "4c", 0.253, 0, 0.3152], ["C", "4d", 0, 0.2494, 0.065]], "relaxed_in": "r²SCAN", "starting_structure": "a calculated one from the Materials Project"}, "values": {"filled_shells": {"Ta 5d": {"electrons_per_atom": 4.0, "centre_eV": -2.65, "lower_mark_eV": -6.3, "upper_mark_eV": -0.6}, "V 3d": {"electrons_per_atom": 3.9, "centre_eV": -1.75, "lower_mark_eV": -3.7, "upper_mark_eV": -0.3}, "Fe 3d": {"electrons_per_atom": 6.7, "centre_eV": -2.57, "lower_mark_eV": -4.1, "upper_mark_eV": -1.0}, "C 2p": {"electrons_per_atom": 3.3, "centre_eV": -4.63, "lower_mark_eV": -6.5, "upper_mark_eV": -2.2}}, "states_at_the_fermi_level_per_eV_per_atom": 0.57, "mean_states_per_eV_per_atom_in_ranges_from_the_fermi_level": {"−1.5 to 0 eV": 0.9, "−0.3 to 0 eV": 0.78, "0 to 0.3 eV": 0.57, "0 to 1.5 eV": 0.76}, "shares_at_the_fermi_level_percent": {"Ta 5d": 38, "V 3d": 31, "Fe 3d": 17, "C 2p": 2, "the rest": 12}, "states_at_the_fermi_level_per_eV_per_atom_of_its_element": {"Ta 5d": 0.5, "V 3d": 0.82, "Fe 3d": 0.46, "C 2p": 0.095}}, "ground_state": {"method": "r²SCAN", "program": "our DFT code", "energy_above_hull_meV_per_atom": 62, "magnetic_order": "antiferromagnetic", "kind_of_order_is_decided_in_this_method": false}, "notes_on_the_results": {"notes": ["Within 1.5 eV of the Fermi level the density of states, per eV and atom and averaged over about 0.1 eV, is highest (1.29) at the lower end of that range. Within 1.5 eV of the Fermi level it is lowest (0.55) at +0.10 eV.", "The remaining notes are on the crystal's structure and ground state.", "The magnetic order is undecided, since the lowest states are too close to rank with confidence."]}, "run_times": {"this_property": ["Our DFT code, r²SCAN single point with density of states (56 atoms, 75 k-points, 384-point k-mesh for the density of states, spin-polarised): 37 min on 16 vCPUs (Intel Xeon)."]}}